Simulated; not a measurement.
{"formula": "TlIn2VCl6", "space_group": "P2_1/c", "property": "orbital make-up of the electronic states", "method": {"name": "r²SCAN+U+rVV10 (U = 1 eV on V), with Löwdin's projections of the states", "program": "our DFT code", "known_error": "In our tests on eleven compounds of Cr to Ni, VASP's U, which acts on other orbitals than our DFT code's, gave the d states 1 to 9 points more of the valence edge, in one made the lowest empty state another band's, and moved the d states' centre up by up to 0.4 eV and the anion's p down by up to 0.6 in the five where those were compared, while another choice of orbitals often changes a share by 10 to 60% of itself."}, "notes": ["Our DFT code projects the states on free atoms' orbitals, made orthogonal by Löwdin's method, and our own script averages over energy, so counts and shares are approximate.", "A shell's centre is the mean energy of the middle 80% of its filled states, over all its element's atoms, and its marks are the means around their 10% and 90% points. Its count includes its share of the bonds, so a formally empty shell has one too.", "Energies are from the valence-band top, and states are counted down to −17 eV. A shell may have gaps between its marks, so its centre is a mean and needn't be a level. Weight in a distant band can pull a mark far out, and the centre too.", "The U lowers the filled states of the shell that it acts on and raises the empty ones, so these figures depend on its size.", "The shares of the highest filled and the lowest empty state are means over any states that are degenerate with them. Those within 0.3 eV can differ, since a flatter band nearby can outweigh that state.", "The rest of the states lies in shells that aren't named, such as most elements' outer s, or in no orbital, as between the atoms. Most metals' empty p shells aren't projected on, so their neighbours' counts and shares take in part of that weight.", "These states are calculated without spin–orbit coupling, which would split In 5p and Tl 6p.", "The remaining notes are on the crystal's structure and ground state.", "In our tests on five chlorides and bromides, the gap in r²SCAN with a U was up to 1.5 eV too narrow.", "r²SCAN+U+rVV10 can choose the wrong magnetic order, or give one to a crystal that really has none."], "caution": "The crystal's structure or ground state is in some doubt; see the notes after the results.", "values": {"filled_shells": {"Tl 6s": {"electrons_per_atom": 1.9, "centre_eV": -4.22, "lower_mark_eV": -5.7, "upper_mark_eV": -1.5}, "Tl 6p": {"electrons_per_atom": 0.8, "centre_eV": null, "lower_mark_eV": null, "upper_mark_eV": -0.8}, "In 5s": {"electrons_per_atom": 1.8, "centre_eV": -2.23, "lower_mark_eV": -5.3, "upper_mark_eV": -0.2}, "In 5p": {"electrons_per_atom": 0.9, "centre_eV": null, "lower_mark_eV": null, "upper_mark_eV": -1.3}, "V 3d": {"electrons_per_atom": 3.4, "centre_eV": -2.33, "lower_mark_eV": -5.4, "upper_mark_eV": -0.5}, "Cl 3p": {"electrons_per_atom": 5.4, "centre_eV": -3.14, "lower_mark_eV": -4.8, "upper_mark_eV": -1.6}}, "shares_within_0.3_eV_of_the_valence_band_top_percent": {"In 5s": 42, "Cl 3p": 34, "V 3d": 14, "In 5p": 5, "Tl 6p": 2, "Tl 6s": 2, "the rest": 2}, "shares_within_0.3_eV_of_the_conduction_band_bottom_percent": {"V 3d": 79, "Cl 3p": 14, "In 5s": 3, "In 5p": 2, "Tl 6p": 1, "the rest": 1}, "shares_of_the_highest_filled_state_percent": {"In 5s": 44, "Cl 3p": 33, "V 3d": 12, "In 5p": 6, "Tl 6s": 3, "Tl 6p": 1, "the rest": 1}, "shares_of_the_lowest_empty_state_percent": {"V 3d": 83, "Cl 3p": 12, "In 5p": 2, "Tl 6p": 1, "In 5s": 1, "the rest": 1}}, "structure": {"cell": {"a": 6.553, "b": 8.415, "c": 11.097, "beta": 118.37}, "sites": [["Tl", "2a", 0, 0, 0], ["In", "4e", 0.2016, 0.0753, 0.7503], ["V", "2d", 0.5, 0, 0.5], ["Cl", "4e", 0.1669, 0.1427, 0.4777], ["Cl", "4e", 0.2662, 0.7306, 0.9037], ["Cl", "4e", 0.4236, 0.092, 0.2773]], "relaxed_in": "r²SCAN+U+rVV10 (U = 1 eV on V)", "starting_structure": "a calculated one from the Alexandria database"}, "ground_state": {"method": "r²SCAN+U+rVV10", "program": "our DFT code", "energy_above_hull_meV_per_atom": 89, "magnetic_order": "antiferromagnetic", "kind_of_order_is_decided_in_this_method": false}, "notes_on_the_results": {"notes": ["Part of Tl 6p lies far down, among the s bands, which pull its lower mark down to −15.4 eV, and can pull its centre too, which comes out at −4.91 eV, so neither is given as a value.", "Part of In 5p lies far down, among the s bands, which pull its lower mark down to −15.5 eV, and can pull its centre too, which comes out at −5.69 eV, so neither is given as a value.", "The remaining notes are on the crystal's structure and ground state.", "The magnetic order is undecided, since the lowest states are too close to rank with confidence.", "The gap depends on the order: in r²SCAN+U+rVV10 and on the same k-points, another state, with a net moment of 2.0 μB per formula unit, has a gap that is 0.15 eV narrower.", "The electrons with a U may settle in several states, and this is the lowest that a search found in this cell."]}, "run_times": {"this_property": ["Our DFT code, r²SCAN+U+rVV10 single point with density of states (40 atoms, 36 k-points, 210-point k-mesh for the density of states, spin-polarised): 7.5 min on 16 vCPUs (Intel Xeon)."]}}